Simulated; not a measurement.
{"formula": "WMoSe4", "space_group": "P-6m2", "property": "point defect", "of": {"defect": "Mo vacancy"}, "method": {"name": "HSE06 supercell at one k-point, with the atoms held where r²SCAN+rVV10 left them after a search in PBEsol, and corrected for its size", "program": "VASP 6.6.1, with our DFT code for the band gap and the permittivities, and pydefect 0.10.1 for the correction", "known_error": "This sort of defect wasn't checked systematically, but donors' levels deeper than 0.1 eV were 0.3 eV from measured ones on average, and anion vacancies' 0.5 eV."}, "notes": ["Charges from +2 to −4 were calculated, in a supercell of 54 atoms whose images lie 9.9 Å apart. There, at one mean-value k-point, away from Γ, VASP relaxed 53 defect structures with PBEsol, and then, with r²SCAN+rVV10, the best at each charge that the defect held. A relaxation stops, often at its first step in the second functional, once it is predicted to gain under 4 meV more in the first or 8 meV in the second, and that gain is counted. One that runs out of steps may have up to 50 meV left. The size correction (after Kumagai and Oba) uses a static permittivity of 6.6 to 15.5 by axis.", "At a charge of −2 or above, the vacancy's holes can bond the anions around it in many ways. So further starting structures brought those anions together, or moved one towards the empty site. The most promising new structures, if any, were also relaxed in r²SCAN+rVV10, and count where it finds them clearly lower. A still lower one isn't ruled out.", "Each charge's spin was chosen at a k-point that splits degenerate levels, and in PBEsol unless another came close there, so a higher one may be the true one."], "caution": "Some of these results are doubtful; see the notes after them.", "structure": {"cell": {"a": 3.305, "c": 13.125}, "sites": [["W", "1a", 0, 0, 0], ["Mo", "1d", "1/3", "2/3", 0.5], ["Se", "2h", "1/3", "2/3", 0.1267], ["Se", "2i", "2/3", "1/3", 0.3737]], "relaxed_in": "r²SCAN+rVV10", "starting_structure": "a calculated one from the Open Quantum Materials Database"}, "values": {"host_band_gap_eV": 1.42, "stable_charges": [1, 0, -1, -2], "transition_levels": [{"charges": "+1/0", "above_valence_band_eV": 0.03, "below_conduction_band_eV": 1.39}, {"charges": "0/-1", "above_valence_band_eV": 0.37, "below_conduction_band_eV": 1.05}, {"charges": "-1/-2", "above_valence_band_eV": 1.02, "below_conduction_band_eV": 0.4}]}, "ground_state": {"method": "r²SCAN+rVV10", "program": "our DFT code", "energy_above_hull_meV_per_atom": 3, "magnetic_order": "none"}, "notes_on_the_results": {"notes": ["VASP then ran HSE06 on seven of the defect's structures and on the perfect cell, with the atoms held. Those are the states that were stable in r²SCAN or might become so, and the hybrid hasn't tested any other charge. The valence-band top is the perfect cell's highest level, moved by r²SCAN's step from its k-point to the true top, and the gap of 1.4 eV is HSE06's by our DFT code. These values leave out spin–orbit coupling, which narrows the ground state's gap by 0.07 eV.", "A hybrid can put a charge's structures and spins in another order than r²SCAN+rVV10 does, and tends to favour bonds between anions. So any other one that r²SCAN+rVV10 had relaxed was to be repeated too, if by r²SCAN+rVV10's differences of energy it would come within 0.2 eV of being stable in HSE06, or within 0.8 eV where it has more such bonds than r²SCAN+rVV10's choice. That added eight runs, at a charge of +2, +1, 0, −1 and −2, but none of them changes the stable states.", "As the Fermi level rises through the gap, the defect's charge goes from +1 to 0, then −1, then −2. (+1/0) lies 0.03 eV above the valence-band top and 1.39 eV below the conduction-band bottom. (0/−1) lies 0.37 eV above the valence-band top and 1.05 eV below the conduction-band bottom. (−1/−2) lies 1.02 eV above the valence-band top and 0.40 eV below the conduction-band bottom.", "Counting from the valence-band top, the study from r²SCAN+rVV10's energies, in the same gap, has (0/−1) at 0.38 eV; (−1/−2) at 0.96 eV; (−2/−3) at 1.42 eV.", "At a charge of −2, with four unpaired electrons and 82% of the atoms' spin on six Mo and two Se, its 6 nearest Se (at first 2.53 Å away) move about 0.05 Å inwards. At a charge of −1, with three unpaired electrons and 74% of the atoms' spin on four Mo and two Se, its 6 nearest Se (at first 2.53 Å away) move about 0.05 Å inwards. At a charge of 0, with two unpaired electrons and 68% of the atoms' spin on four Mo, its 6 nearest Se (at first 2.53 Å away) move by up to 0.2 Å inwards. At a charge of +1, with three unpaired electrons and 78% of the atoms' spin on four Mo and four Se, its 6 nearest Se (at first 2.53 Å away) move about 0.1 Å inwards.", "The level (+1/0) lies so near the valence-band top that the charge +1 may not be stable.", "The remaining notes are on the crystal's structure and ground state.", "The crystal's relaxation began in space group Amm2 with 6 atoms in the primitive cell, and ended within 0.03 Å of the higher symmetry of space group P-6m2.", "At its size, the gap in r²SCAN+rVV10 is typically 20 to 40% too narrow, by our tests, and can be under half the real one."]}, "run_times": {"this_property": ["Our DFT code, r²SCAN single point, 2 runs (6 atoms): 6 s (96 k-points) and 13 s (363 k-points) on 4 vCPUs (AMD EPYC).", "Our DFT code, r²SCAN single point with band energies, 4 runs (6 atoms): from 12 s (96 k-points, bands at 131 k-points) to 16 s (96 k-points, bands at 56 k-points) on 4 vCPUs (AMD EPYC), summing to 55 s.", "Our DFT code, HSE06 single point with band energies (6 atoms, 128 k-points, bands at 4 k-points): 72 s on 16 vCPUs (AMD EPYC).", "Our DFT code, r²SCAN DFPT Γ-point phonons, permittivity and Born charges with their ground state (6 atoms, 200 k-points, further k-points of its own for the field's response): 44 s on 16 vCPUs (AMD EPYC).", "pydefect, finite-size charge corrections, 67 runs: 2 to 4 s each on 4 vCPUs, summing to 2.8 min.", "Its runs, timed or not, include those on the perfect crystal, and the semilocal search for the defect's structures."]}}